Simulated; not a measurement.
{"formula": "RbNaTl2Cl4", "space_group": "P2/m", "property": "relaxed structure and formation energy", "method": {"name": "r²SCAN+rVV10", "program": "our DFT code"}, "notes": ["A learned potential took the relaxation's first steps, and DFT finished it. No distortion of lower symmetry was looked for, except any that an order of spins or orbitals brings, so the crystal may be unstable against one.", "The values with spin–orbit coupling rest on a further run, with no atom moved. All the others leave it out. In our tests on six compounds, our DFT code and VASP differed by 0.01 eV per atom on average in the coupling's effect on the formation energy.", "The hull is built from a list of measured and predicted phases of these elements, in the same method. Most of those were relaxed by a learned potential and then loosely by DFT, which in a few left the potential's cell as it was.", "Without spin–orbit coupling, which lowers free atoms of Tl, Pb, Bi and Po, the cohesive energy is too high.", "A label such as Tl1 counts that element's sites, in the structure's order.", "The formation energy is relative to bcc Rb, bcc Na, hcp Tl and Cl₂ molecules.", "Our list of phases has no other structure of this formula, so none was compared.", "Without spin–orbit coupling, the gap in r²SCAN+rVV10 of a halide of Tl or Pb is typically about 10% too narrow.", "With spin–orbit coupling a gap in r²SCAN+rVV10 is usually too narrow, so it needn't be nearer the real one than the gap without."], "values": {"formation_energy_eV_per_atom": -1.656, "energy_above_hull_meV_per_atom": 58, "cohesive_energy_eV_per_atom": 3.15, "band_gap_eV": 3.34, "gap_is_direct": false, "least_direct_gap_eV": 3.55, "density_g_per_cm3": 4.5, "volume_Å3_per_atom": 30.42, "magnetic_order": "none", "formation_energy_with_spin_orbit_eV_per_atom": -1.612, "band_gap_with_spin_orbit_eV": 3.11, "least_direct_gap_with_spin_orbit_eV": 3.32, "dimensions_of_bonding": 3, "is_polar": false, "nearest_neighbours_Å": {"Na–Cl": 2.92, "Tl–Cl": 3.12, "Rb–Cl": 3.14}, "neighbours": {"Rb": "6 Cl at 3.14 Å [RbCl₆ octahedron, angles 84 to 96°]", "Na": "6 Cl (2 at 2.92 and 4 at 2.98 Å) [NaCl₆ octahedron, angles 86 to 94°]", "Tl1": "6 Cl (4 at 3.28 and 2 at 3.33 Å) [TlCl₆ octahedron, angles 84 to 96°]", "Tl2": "6 Cl at 3.12 Å [TlCl₆ octahedron, angles 83 to 97°]", "Cl1": "2 Na at 2.98 Å, 3 Tl (1 at 3.12 and 2 at 3.28 Å) and 1 Rb at 3.14 Å", "Cl2": "1 Na at 2.92 Å, 3 Tl (2 at 3.12 and 1 at 3.33 Å) and 2 Rb at 3.14 Å"}, "lowest_mixture_of_other_formulas": [{"formula": "TlCl", "space_group": "Pm-3m", "share_of_atoms": 0.5, "formation_energy_eV_per_atom": -1.214, "structure_is_from": "the Materials Project"}, {"formula": "NaCl", "space_group": "Fm-3m", "share_of_atoms": 0.25, "formation_energy_eV_per_atom": -2.147, "structure_is_from": "the Materials Project"}, {"formula": "RbCl", "space_group": "Pm-3m", "share_of_atoms": 0.25, "formation_energy_eV_per_atom": -2.282, "structure_is_from": "the Materials Project"}], "energy_above_that_mixture_meV_per_atom": 58}, "structure": {"cell": {"a": 7.602, "b": 4.367, "c": 7.745, "beta": 108.84}, "sites": [["Rb", "1a", 0, 0, 0], ["Na", "1e", 0.5, 0.5, 0], ["Tl", "1f", 0, 0.5, 0.5], ["Tl", "1g", 0.5, 0, 0.5], ["Cl", "2m", 0.2746, 0, 0.7726], ["Cl", "2n", 0.2688, 0.5, 0.2358]], "relaxed_in": "r²SCAN+rVV10", "before_relaxation": {"source": "a calculated one from the Alexandria database", "space_group": "P2/m", "cell": {"a": 7.802, "b": 4.504, "c": 7.843, "beta": 109.22}, "sites": [["Rb", "1a", 0, 0, 0], ["Na", "1e", 0.5, 0.5, 0], ["Tl", "1f", 0, 0.5, 0.5], ["Tl", "1g", 0.5, 0, 0.5], ["Cl", "2m", 0.2711, 0, 0.769], ["Cl", "2n", 0.2676, 0.5, 0.2369]]}}, "notes_on_the_results": {"notes": ["Through its 6 Cl, Na shares edges with 2 Na and 6 Tl, and corners with 6 Tl. Through its 6 Cl, Tl1 shares edges with 2 Na and 6 Tl, and corners with 6 Na. Through its 6 Cl, Tl2 shares edges with 4 Na and 6 Tl. That count leaves out Rb.", "The RbCl in the mixture lies 5 meV per atom below its usual form, which is in space group Fm-3m (COD 9009736).", "No moments survive from a start with parallel spins.", "The band gap is indirect, from the zone-boundary point k = (0.5, 0.5, 0) to the zone-boundary point k = (0.5, 0.5, −0.5). The least direct gap lies at the zone-boundary point k = (0, 0, 0.5). Here k is in the reciprocal axes of the conventional cell."], "on_the_method": {"known_error": "On compounds with a large volume per atom in our tests, it missed measured formation enthalpies by 0.06 eV per atom and volumes by 1.7% on average. Its competing phases and elements may have used any of our builds. Put on one zero, their energies agreed within 0.13 meV per atom in nine of ten, but about one magnetic run in fifty ended in another state."}}, "run_times": {"relaxation_and_ground_state": ["The learned potential PET-MAD, first guess at the structure, which DFT may not use (8 atoms): 12 s on 4 vCPUs (AMD EPYC).", "Our DFT code, r²SCAN+rVV10 single point, 2 runs (8 atoms): 9 s (32 k-points) and 13 s (36 k-points, spin-polarised) on 4 vCPUs (Intel Xeon).", "Our DFT code, r²SCAN+rVV10 relaxation (8 atoms, 36 k-points, 6 steps): 24 s on 4 vCPUs (Intel Xeon).", "Our DFT code, r²SCAN+rVV10 relaxation (8 atoms, 144 k-points, 2 steps): 15 s on 16 vCPUs (Intel Xeon).", "Our DFT code, r²SCAN+rVV10 single point with band energies (8 atoms, 36 k-points, bands at 109 k-points): 5 s on 16 vCPUs (Intel Xeon).", "Our DFT code, r²SCAN+rVV10 single point with band energies, 2 runs (8 atoms, 36 k-points): 10 s (bands at 10 k-points) and 16 s (bands at 47 k-points) on 4 vCPUs (Intel Xeon).", "Our DFT code, r²SCAN+rVV10+SOC single point with band energies, 2 runs (8 atoms, 32 k-points): 9 s (bands at 12 k-points) and 14 s (with a search for the band edges over many further k-points) on 16 vCPUs (Intel Xeon).", "Together these used 17 vCPU-minutes."]}}